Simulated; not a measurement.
{"conductor": "Mo (bcc)", "boundary": "Σ3 (774)/(558)[1-10] asymmetric tilt boundary", "disorientation_deg": 60.0, "series": ["The resistance of grain boundaries in Mo (bcc): the misorientation of the (111) twin, on other planes through [1-10]", "The resistance of the Σ3 (774)/(558)[1-10] asymmetric tilt boundary in cubic conductors"], "method": "Landauer transmission at zero bias between two semi-infinite perfect crystals, from plane-wave PAW DFT in our DFT code, in r²SCAN, PBEsol and LAK (the meta-GGA of Lebeda, Aschebrock and Kümmel), all on one structure. The junction's potential comes from a slab of 166 atoms, with about 15 Å or more of each crystal, k-points that span 38 Å or more, a Gaussian smearing of 0.1 eV and no search for lower electronic states. The program then solved that slab again with Fermi–Dirac occupations at 300 K, on k-points that it chose for an error of 1% in the resistance (126 inequivalent ones in r²SCAN, where the table of runs counts the first run's). Each crystal's potential comes from a bulk run of its own. The plane waves fade out smoothly around 450 eV in r²SCAN, 300 eV in PBEsol and 570 eV in LAK. The conductance per area, G, is averaged over the electrons' energies at 300 K, with the atoms at rest, and is summed over 378 inequivalent k-points in r²SCAN, which the program refined. With G₁ and G₂ the perfect crystals' ballistic conductances, the specific resistance is 1/G − (1/G₁ + 1/G₂)/2, a formula that takes the arriving electrons' directions to be randomised. 1 fΩ m² is 10⁻¹⁵ Ω m².", "structure_found_by": "The clean boundary is flat, ordered and at 0 K. 1,085 trials on interatomic potentials, ranked by the learned potential PET-MAD, proposed its forms. r²SCAN relaxed the best in a periodic bicrystal, whose boundaries are about 13 Å apart, and this is the lowest that ended soundly, or the simplest that ties with it. It was then set between two perfect crystals at r²SCAN's lattice, which were held at the offset of that bicrystal's grains, and r²SCAN relaxed the 19 Å between them again, in a slab with about 7 Å or more of each.", "tests": "On 15 ordered grain boundaries in 11 conductors, 25 Å of each crystal in the slab changed the resistance by at most 0.5%. Relaxing a region about 10 Å thicker around each of those boundaries changed its resistance by at most 2%. As a second code, SIESTA with TBtrans repeated 200 of our smaller ordered boundaries in PBEsol, on the same structures and by the same formula. Of those, 95 had a guest, and 183 were drawn at random. It gave no result on 2 more. Our DFT code's whole resistance differed from SIESTA's by a median 1.3%, and by at most 20%.", "lab_check": "This method missed its lab check. As a share of what measured polycrystals show for each boundary crossed, which is itself uncertain by up to twofold, the median resistance of clean coincidence boundaries was about 90% in Al, 20% in Cu and 20% in Ni. Against less certain measurements it was about 50% in Au and 80% in Mo. Aluminium's coherent twin resisted 9 times as much as in its one measurement, in each of two programs. Earlier studies by this method missed too, as real boundaries in bulk metals resisted more than the calculated ones.", "doubts": ["Some of these results are doubtful; see the notes after them."], "results": {"r²SCAN": {"specific_resistance_fOhm_m2": 0.846, "conductance_per_fOhm_m2": 0.596, "perfect_crystal's_ballistic_conductance_per_fOhm_m2": 1.2, "percent_of_channels_reflected": 50.4, "percent_that_must_reflect_for_want_of_a_channel_at_the_same_wavevector_of_this_cell": 8.5, "program's_estimate_of_the_k_sum's_error_in_the_conductance_percent": 0.8}, "PBEsol": {"specific_resistance_fOhm_m2": 0.825, "conductance_per_fOhm_m2": 0.6137, "perfect_crystal's_ballistic_conductance_per_fOhm_m2": 1.24, "percent_of_channels_reflected": 50.6, "percent_that_must_reflect_for_want_of_a_channel_at_the_same_wavevector_of_this_cell": 9.0, "program's_estimate_of_the_k_sum's_error_in_the_conductance_percent": 0.8}, "LAK": {"specific_resistance_fOhm_m2": 0.873, "conductance_per_fOhm_m2": 0.5751, "perfect_crystal's_ballistic_conductance_per_fOhm_m2": 1.15, "percent_of_channels_reflected": 50.2, "percent_that_must_reflect_for_want_of_a_channel_at_the_same_wavevector_of_this_cell": 8.0, "program's_estimate_of_the_k_sum's_error_in_the_conductance_percent": 0.8}}, "range_across_methods_as_percent_of_their_mean": 5.6, "resistivity_that_one_such_boundary_across_a_line_every_10_nm_would_add_uOhm_cm": {"r²SCAN": 8.46, "PBEsol": 8.25, "LAK": 8.73}, "copper_calculated_likewise": {"boundary": "Σ5 (210)[001] symmetric tilt boundary", "specific_resistance_fOhm_m2": {"r²SCAN": 0.142, "PBEsol": 0.14, "LAK": 0.146}, "this_boundary's_over_that": {"r²SCAN": 6.0, "PBEsol": 5.9, "LAK": 6.0}}, "the_boundary": {"about": "In r²SCAN, for the clean boundary in the periodic bicrystal. A bond joins atoms within 3.8 Å. An atom is disturbed if its neighbours lie, as a root mean square, over a tenth of the shortest bond from their places in either grain.", "lattice_constants_A": [3.151, 3.151, 3.151], "energy_J_m2": 2.007, "excess_volume_A3_per_A2": 0.27, "repeat's_area_A2": 53.0, "the_boundary's_plane_is": "no mirror or glide plane", "disturbed_atoms_per_nm2": 32.1, "net_bonds_missing_per_nm2": 22.6, "shortest_distances_A": {"bicrystal": {"Mo–Mo": 2.45}, "bulk": {"Mo–Mo": 2.73}}}, "its_electrons": {"method": "r²SCAN", "percent_reflected_at_0.15_eV_below_the_Fermi_level_at_it_and_0.15_eV_above": [48, 50, 53], "least_and_most_Bader_charge_e": {"between_the_crystals": {"Mo": [-0.22, 0.14]}, "in_the_lower_crystal": {"Mo": 0.01}}}, "structure": {"repeat_in_the_plane_A": [[4.4559, 0.0, 0.0], [2.2279, 11.8939, 0.0]], "lower_crystal": {"fills_the_heights_below_A": 3.075, "vectors_A": [[-4.4559, 0.0, 0.0], [-2.2279, -11.8939, 0.0], [0.0, 5.2166, 0.2951]], "atoms_A": [["Mo", 1.114, 3.339, 5.878]]}, "atoms_between_A": [["Mo", 1.114, 3.961, 3.225], ["Mo", 5.57, 9.182, 3.523], ["Mo", 3.342, 2.509, 3.816], ["Mo", 3.342, 7.73, 4.106], ["Mo", 1.114, 1.049, 4.404], ["Mo", 5.57, 6.265, 4.689], ["Mo", 5.57, 11.485, 4.991], ["Mo", 3.342, 4.81, 5.286], ["Mo", 3.342, 10.025, 5.577], ["Mo", 1.114, 3.354, 5.881], ["Mo", 5.57, 8.564, 6.171], ["Mo", 3.342, 1.891, 6.471], ["Mo", 3.342, 7.1, 6.756], ["Mo", 1.114, 0.426, 7.054], ["Mo", 1.114, 5.642, 7.361], ["Mo", 5.57, 10.859, 7.647], ["Mo", 3.342, 4.173, 7.956], ["Mo", 3.342, 9.397, 8.248], ["Mo", 1.114, 2.718, 8.529], ["Mo", 5.57, 7.933, 8.831], ["Mo", 3.342, 1.257, 9.134], ["Mo", 3.342, 6.476, 9.41], ["Mo", 3.342, 11.68, 9.718], ["Mo", 1.114, 5.011, 10.026], ["Mo", 5.57, 10.225, 10.291], ["Mo", 3.342, 3.553, 10.624], ["Mo", 3.342, 8.763, 10.894], ["Mo", 1.114, 2.108, 11.087], ["Mo", 5.57, 7.295, 11.496], ["Mo", 3.342, 0.605, 11.842], ["Mo", 3.342, 5.892, 11.927], ["Mo", 3.342, 11.025, 12.401], ["Mo", 5.57, 9.593, 12.792], ["Mo", 1.114, 4.312, 12.804], ["Mo", 1.114, 1.546, 13.478], ["Mo", 3.342, 8.052, 13.683], ["Mo", 3.342, 5.201, 14.276], ["Mo", 3.342, 2.561, 14.408], ["Mo", 5.57, 11.734, 14.639], ["Mo", 5.57, 8.971, 15.161], ["Mo", 5.57, 6.305, 15.259], ["Mo", 1.114, 3.592, 15.604], ["Mo", 1.114, 0.826, 15.892], ["Mo", 3.342, 10.048, 16.172], ["Mo", 3.342, 7.321, 16.466], ["Mo", 3.342, 4.624, 16.786], ["Mo", 3.342, 1.899, 17.063], ["Mo", 5.57, 11.085, 17.353], ["Mo", 5.57, 8.363, 17.672], ["Mo", 1.114, 5.663, 17.958], ["Mo", 1.114, 2.934, 18.234], ["Mo", 1.114, 0.233, 18.539], ["Mo", 3.342, 9.412, 18.833], ["Mo", 3.342, 6.697, 19.13], ["Mo", 3.342, 3.983, 19.437], ["Mo", 3.342, 1.272, 19.728], ["Mo", 5.57, 10.456, 20.015], ["Mo", 5.57, 7.745, 20.324], ["Mo", 1.114, 5.028, 20.61], ["Mo", 1.114, 2.314, 20.91], ["Mo", 3.342, 11.494, 21.196], ["Mo", 3.342, 8.79, 21.487], ["Mo", 3.342, 6.082, 21.79], ["Mo", 3.342, 3.366, 22.078]], "upper_crystal": {"fills_the_heights_above_A": 22.231, "vectors_A": [[4.4559, 0.0, 0.0], [-2.2279, 11.8939, 0.0], [0.0, -2.7126, 0.2951]], "atoms_A": [["Mo", 3.342, 6.703, 19.133]]}}, "notes_on_the_results": {"doubts": ["In the transmission's longer slab r²SCAN leaves a force of 0.13 eV/Å on a relaxed atom."]}, "run_times": ["r²SCAN relaxation between two leads, in our DFT code (112 atoms): 17 s on one H200.", "r²SCAN transmission in our DFT code (166 atoms): 693 s on one H200.", "PBEsol transmission in our DFT code (166 atoms): 573 s on one H200.", "LAK transmission in our DFT code (166 atoms): 1,100 s on one H200."]}